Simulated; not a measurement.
{"formula": "CuAl3", "space_group": "P4_2/n", "property": "electric field gradients and quadrupole couplings", "method": {"name": "r²SCAN", "program": "dft", "known_error": "In our tests on 74 crystals, 83 quadrupole couplings of various elements lay typically 10% from the measured ones, and within 25% four times in five, though small ones can be far off."}, "notes": ["The gradients are for atoms at rest. Vzz is the tensor's principal value of largest size. A coupling is the size of eQVzz/h, for the isotope's tabulated quadrupole moment Q (Stone, IAEA, INDC(NDS)-0833, 2021). A site's number counts its element's sites in the structure's order."], "caution": "Some of these results are doubtful; see the notes after them.", "structure": {"origin_choice": 2, "cell": {"a": 9.894, "c": 4.872}, "sites": [["Cu", "8g", 0.043, 0.2039, 0.0211], ["Al", "8g", 0.0287, 0.5795, 0.7454], ["Al", "8g", 0.1099, 0.2178, 0.5306], ["Al", "8g", 0.1433, 0.6678, 0.2314]], "relaxed_in": "r²SCAN", "starting_structure": "a calculated one from the Alexandria database"}, "values": {"sites": {"Cu": {"Vzz_1e21_V_per_m2": -1.36, "asymmetry": 0.29, "Vzz_axis": "towards a neighbouring Al", "isotope": "63Cu", "quadrupole_coupling_size_MHz": 7.24, "highest_NQR_line_MHz": 3.67}, "Al1": {"Vzz_1e21_V_per_m2": 1.38, "asymmetry": 0.74, "isotope": "27Al", "quadrupole_coupling_size_MHz": 4.91, "highest_NQR_line_MHz": 1.35}, "Al2": {"Vzz_1e21_V_per_m2": 0.68, "asymmetry": 0.43, "isotope": "27Al", "quadrupole_coupling_size_MHz": 2.4, "highest_NQR_line_MHz": 0.696}, "Al3": {"Vzz_1e21_V_per_m2": 1.23, "asymmetry": 0.56, "isotope": "27Al", "quadrupole_coupling_size_MHz": 4.34, "highest_NQR_line_MHz": 1.24}}}, "ground_state": {"method": "r²SCAN", "program": "dft", "energy_above_hull_meV_per_atom": 65, "magnetic_order": "none"}, "notes_on_the_results": {"notes": ["At Cu, a coarser mesh of k-points changes the gradient by 8%.", "By Löwdin's projections, Cu's d orbitals hold 9.67 electrons, and dxy + dx²−y² − (dxz + dyz)/2 − dz² is +0.01, with z along the axis of Vzz. These counts move charge from anions to cations, so they compare only between sites with like neighbours, and to about 0.03 electron. A positive imbalance makes Vzz more positive, but uneven p orbitals, which aren't counted, often outweigh it.", "At Al1, Al2 and Al3, a coarser mesh of k-points may change the gradient by up to a quarter, or by 0.04 × 10²¹ V/m² where it is small."]}, "run_times": {"this_property": ["r²SCAN single point with electric field gradients, 2 runs (32 atoms): 13 s (108 k-points) and 21 s (216 k-points) on 16 vCPUs (Intel Xeon).", "r²SCAN single point (32 atoms, 180 k-points): 30 s on 16 vCPUs (Intel Xeon).", "Together these used 17 vCPU-minutes."]}}